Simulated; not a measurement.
{"formula": "LaEu2SnN", "space_group": "P4/mmm", "property": "Bader charges", "method": {"name": "r²SCAN+rVV10, with Bader's analysis of the density", "program": "our DFT code", "known_error": "In our tests on over 100 crystals, our DFT code's and VASP's mean charges of an element differed by 0.01 e in the median, and by about 0.3 e at most, in perchlorates, where our DFT code's match a calculation with all the electrons."}, "notes": ["A Bader charge is not an oxidation state: in a salt it's usually smaller, and in an alloy it also counts how the atoms share the space.", "Our own script averages the atoms' charges, and gives any maximum of the density on a bond between two like atoms of a non-metal or metalloid to those atoms.", "Electrons between the atoms, as in an electride, count as an atom's unless the density has a maximum there.", "The values leave out spin–orbit coupling.", "The remaining notes are on the crystal's structure and ground state.", "r²SCAN can make the volume of a compound of divalent Eu 5% too small. It also binds trivalent Eu too weakly, by about 0.6 eV for each Eu atom beyond its usual error, in our test against measurement."], "caution": "The crystal's structure or ground state is in some doubt; see the notes after the results.", "values": {"mean_charges_e": {"La": 1.42, "Eu": 1.24, "Sn": -2.07, "N": -1.84}, "mean_basin_volumes_Å3": {"La": 23.9, "Eu": 21.1, "Sn": 46.5, "N": 15.6}}, "structure": {"cell": {"a": 5.033, "c": 5.057}, "sites": [["La", "1a", 0, 0, 0], ["Eu", "2e", 0, 0.5, 0.5], ["Sn", "1c", 0.5, 0.5, 0], ["N", "1b", 0, 0, 0.5]], "relaxed_in": "r²SCAN+rVV10", "starting_structure": "a guess, made by putting other elements into another crystal's structure, and relaxing or resizing it with learned potentials"}, "ground_state": {"method": "r²SCAN+rVV10", "program": "our DFT code", "energy_above_hull_meV_per_atom": 0, "magnetic_order": "ferromagnetic"}, "notes_on_the_results": {"notes": ["The remaining notes are on the crystal's structure and ground state.", "r²SCAN puts europium's filled 4f states too high, which often closes a gap, and then makes its magnetic order unreliable. In that functional the crystal's electrons nearly fill whole bands, so the real one may well be a semiconductor.", "Spin–orbit coupling takes the ground state's density of states at the Fermi level from 0.62 to 1.12 per eV per atom. So large a change may come from a sharp peak, and is then unreliable.", "r²SCAN+rVV10 can choose the wrong magnetic order in a metal."]}, "run_times": {"this_property": ["Our DFT code, r²SCAN+rVV10 single point with Bader charges (5 atoms, 768 k-points, spin-polarised): 76 s on 4 vCPUs (Intel Xeon)."]}}